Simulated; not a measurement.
{"title": "Hf dissolved in hexagonal NbN", "series": ["Guests in hexagonal NbN, on the Nb site", "Hf in conducting nitrides, on a metal's site"], "method": "Plane-wave PAW DFT in our DFT code, in a neutral periodic cell of the ideal crystal, of fixed size, at 0 K, with no zero-point energy or spin–orbit coupling. The learned potential PET-OMat-S 1.0 proposed starting structures, and gives none of the values. r²SCAN relaxed them with quicker settings: a 2×2×2 k-mesh, a smearing of 0.2 eV, coarser grids, larger cores for a host's late metals, and plane waves that fade out around 390 eV. r²SCAN's energies are single points at those structures, on a 6×6×6 mesh (interpolated from a coarser one) with that cutoff at 510 eV and a search for lower electronic and magnetic states, and are extrapolated from a smearing of 0.1 eV to none. PBEsol, RPBE and optB86b-vdW gave single points on the coarse mesh, with spin only where r²SCAN has moments and with those structures stretched to each one's own lattice, and take r²SCAN's correction for the mesh.", "definitions": "A solution energy is that of putting one guest atom in the crystal, and is positive where that costs energy. The guest comes from hexagonal close-packed Hf. A removed host atom goes to a reservoir at either of two limits. Each is where the host meets that pure element (body-centred cubic Nb; N₂ gas) or, if that comes first, where the other element's vacancies cost nothing. Each method has its own limits, which are named as in r²SCAN. These are outer bounds, which ignore antisites, the host's other compounds and any that the guest would form. A relaxation volume is by how much the defect would swell the crystal at a fixed shape (which the bulk modulus also assumes), from the cell's pressure. The strain energy is roughly what that swelling would take off the solution energy, and hasn't been taken off. A route's highest saddle includes the making of any vacancy, and so is its activation energy in equilibrium, along its easiest direction. Routes and sites that aren't listed aren't compared, and may be lower.", "known_errors": "These solution energies haven't been checked against measurements. In compounds, activation energies were on average 51% off the measured ones, and 9 of 10 were too high. That misses our mark for the values. In tests, a final mesh 1.6 times as dense moved 9 solution energies by 0.03 eV on average (0.9% of their size, and 0.06 eV at most). Cells of twice the size moved 15 solution energies by 0.05 eV on average (1.4% of their size, and 0.19 eV at most). VASP in our DFT code's place moved 9 solution energies by 0.01 eV on average (0.3% of their size, and 0.03 eV at most).", "host": {"name": "hexagonal NbN", "structure": "WC type", "space_group": "P-6m2 (187)", "r²SCAN lattice constants, Å": [2.953, 2.953, 2.876], "r²SCAN bulk modulus, GPa": 332, "supercell": "128 sites, at least 11.5 Å from their images", "formation energy, eV per atom": {"r²SCAN": -1.33, "PBEsol": -1.33, "RPBE": -0.95, "optB86b-vdW": -1.34}, "r²SCAN mean Bader charges, e": {"Nb": 1.59, "N": -1.59}, "r²SCAN chemical potentials, in eV from the pure elements'": {"Nb-rich": {"Nb": 0.0, "N": -2.66}, "N-rich": {"Nb": -2.66, "N": 0.0}}}, "sites": {"on the Nb site": {"solution energy, eV": {"against pure Nb": {"r²SCAN": -0.35, "PBEsol": -0.37, "RPBE": -0.29, "optB86b-vdW": -0.39}, "Nb-rich": {"r²SCAN": -0.35, "PBEsol": -0.37, "RPBE": -0.29, "optB86b-vdW": -0.39}, "N-rich": {"r²SCAN": -3.0, "PBEsol": -3.03, "RPBE": -2.2, "optB86b-vdW": -3.06}}, "agreement": "r²SCAN, PBEsol, RPBE and optB86b-vdW put its value against pure Nb from -0.39 to -0.29 eV, a spread of 29% of r²SCAN's value.", "in r²SCAN": {"guest's nearest atoms' distances, Å": {"N": [2.25, 2.25, 2.25, 2.25, 2.26, 2.26], "Nb": [2.89, 2.89]}, "guest's Bader charge, e": 1.9, "guest's Bader volume, Å³": 10.8, "guest's moment, μB": 0.0, "relaxation volume, Å³": 1.7, "those distances in the perfect crystal, Å": {"N": [2.23, 2.23, 2.23, 2.23, 2.23, 2.23], "Nb": [2.88, 2.88]}, "guest's distance from the site, Å": 0.0, "largest move of a host atom, Å": 0.03, "strain energy of the fixed cell, eV": 0.0, "atoms around the guest (x y z from it, Å)": "N 1.48 -0.86 -1.46; N 1.48 -0.86 1.46; N 0.00 1.72 -1.46; N 0.00 1.72 1.46; N -1.49 -0.86 -1.46; N -1.49 -0.86 1.46; Nb 0.00 0.00 -2.89; Nb 0.00 0.00 2.89; Nb 2.97 0.00 0.00; Nb -1.49 2.57 0.00; Nb 1.48 -2.57 0.00; Nb 1.49 2.57 0.00; Nb -1.48 -2.57 0.00; Nb -2.97 0.00 0.00"}}}, "compared": {"Nb-rich": {"each route's highest saddle over the guest on its lowest site, eV": {"by Nb vacancies": {"r²SCAN": 6.43, "PBEsol": 6.52, "RPBE": 5.69, "optB86b-vdW": 6.48}}}, "N-rich": {"each route's highest saddle over the guest on its lowest site, eV": {"by Nb vacancies": {"r²SCAN": 3.78, "PBEsol": 3.86, "RPBE": 3.78, "optB86b-vdW": 3.81}}}}, "run_times": ["r²SCAN relaxation of the perfect supercell, in our DFT code (128 atoms): 78 s on 16 vCPUs (AMD EPYC).", "r²SCAN single points at the full cutoff, on the fine mesh with a search for lower electronic states, and on the coarse mesh, in our DFT code (128 atoms): 542 s on 16 vCPUs (AMD EPYC).", "single points in PBEsol, RPBE, optB86b-vdW, in our DFT code (128 atoms): 111 s on 8 vCPUs (AMD EPYC).", "relaxations of a reference crystal or molecule in each functional, in our DFT code, 8 runs (1 to 2 atoms): 7 to 22 s each on 8 vCPUs (AMD EPYC).", "a search for single sites' forms with the learned potential PET-OMat-S 1.0, which only proposes structures (128 atoms): 84 s on 4 vCPUs (AMD EPYC).", "r²SCAN relaxations of one site, in our DFT code (128 atoms): 71 s on 8 vCPUs (AMD EPYC 9755).", "r²SCAN single points at the full cutoff, on the fine mesh with a search for lower electronic states, and on the coarse mesh, in our DFT code (128 atoms): 53 s on one H100.", "single points in PBEsol, RPBE, optB86b-vdW, in our DFT code (128 atoms): 13 s on one H100."]}